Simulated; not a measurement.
{"formula": "C12H14Cl2Te", "space_group": "P-1", "property": "electric field gradients and quadrupole couplings", "method": {"name": "r²SCAN+rVV10", "program": "dft", "known_error": "In our tests on 74 crystals, 83 quadrupole couplings of various elements lay typically 10% from the measured ones, and within 25% four times in five, though small ones can be far off."}, "notes": ["The gradients are for atoms at rest. Vzz is the tensor's principal value of largest size. A coupling is the size of eQVzz/h, for the isotope's tabulated quadrupole moment Q (Stone, IAEA, INDC(NDS)-0833, 2021). A site's number counts its element's sites in the structure's order.", "Spin–orbit coupling is left out, which can move the gradients at and beside Te. In our tests it moved some heavy elements' by next to nothing, and Bi's in Bi₂Se₃ by over half.", "Our tests had no ²H. Where water or a CH₃, NH₃ or NH₄ group turns, a measured coupling is an average, and can be far smaller.", "The remaining notes are on the crystal's structure and ground state.", "In a crystal of molecules, the gap in r²SCAN+rVV10 was typically 35 to 45% narrower than by G₀W₀ in our tests."], "caution": "Some of these results are doubtful; see the notes after them.", "structure": {"cell": {"a": 8.475, "b": 8.695, "c": 10.384, "alpha": 112.56, "beta": 106.67, "gamma": 96.55}, "sites": [["C", "2i", 0.0884, 0.4501, 0.2986], ["C", "2i", 0.1121, 0.4832, 0.1708], ["C", "2i", 0.1104, 0.2424, 0.4144], ["C", "2i", 0.1369, 0.2843, 0.2926], ["C", "2i", 0.2345, 0.94, 0.2227], ["C", "2i", 0.2692, 0.8771, 0.1111], ["C", "2i", 0.3113, 0.8885, 0.8912], ["C", "2i", 0.3107, 0.8035, 0.982], ["C", "2i", 0.3567, 0.8163, 0.7671], ["C", "2i", 0.3543, 0.6452, 0.9457], ["C", "2i", 0.4014, 0.66, 0.7323], ["C", "2i", 0.3995, 0.5746, 0.8214], ["H", "2i", -0.0234, 0.2068, 0.3998], ["H", "2i", 0.0439, 0.5595, 0.7081], ["H", "2i", 0.0374, 0.3742, 0.0631], ["H", "2i", 0.0612, 0.1782, 0.1829], ["H", "2i", 0.0725, 0.5975, 0.1691], ["H", "2i", 0.1673, 0.5581, 0.4064], ["H", "2i", 0.1815, 0.3441, 0.5267], ["H", "2i", 0.2457, 0.5011, 0.1811], ["H", "2i", 0.2702, 0.297, 0.3017], ["H", "2i", 0.2779, 1.0109, 0.9197], ["H", "2i", 0.36, 0.8831, 0.6983], ["H", "2i", 0.35, 0.5786, 0.0145], ["H", "2i", 0.4315, 0.4516, 0.7922], ["H", "2i", 0.437, 0.6044, 0.6352], ["Te", "2i", 0.2042, 0.0243, 0.4221], ["Cl", "2i", 0.1079, 0.1587, 0.7157], ["Cl", "2i", 0.4953, 0.2279, 0.5461]], "relaxed_in": "r²SCAN+rVV10", "starting_structure": "a measured one from the Crystallography Open Database"}, "values": {"sites": {"C1": {"Vzz_1e21_V_per_m2": 0.66, "asymmetry": 0.92}, "C2": {"Vzz_1e21_V_per_m2": 0.68, "asymmetry": 0.3}, "C3": {"Vzz_1e21_V_per_m2": 3.19, "asymmetry": 0.11}, "C4": {"Vzz_1e21_V_per_m2": 1.11, "asymmetry": 0.44}, "C5": {"Vzz_1e21_V_per_m2": -1.19, "asymmetry": 0.27}, "C6": {"Vzz_1e21_V_per_m2": -3.13, "asymmetry": 0.07}, "C7": {"Vzz_1e21_V_per_m2": 3.03, "asymmetry": 0.23}, "C8": {"Vzz_1e21_V_per_m2": -1.93, "asymmetry": 0.81}, "C9": {"Vzz_1e21_V_per_m2": 3.06, "asymmetry": 0.08}, "C10": {"Vzz_1e21_V_per_m2": 3.01, "asymmetry": 0.24}, "C11": {"Vzz_1e21_V_per_m2": 3.34, "asymmetry": 0.06}, "C12": {"Vzz_1e21_V_per_m2": 3.13, "asymmetry": 0.04}, "H1": {"Vzz_1e21_V_per_m2": 2.76, "asymmetry": 0.03, "isotope": "2H", "quadrupole_coupling_size_MHz": 0.191, "highest_NQR_line_MHz": 0.145}, "H2": {"Vzz_1e21_V_per_m2": 2.74, "asymmetry": 0.02, "isotope": "2H", "quadrupole_coupling_size_MHz": 0.189, "highest_NQR_line_MHz": 0.143}, "H3": {"Vzz_1e21_V_per_m2": 2.78, "asymmetry": 0.03, "isotope": "2H", "quadrupole_coupling_size_MHz": 0.192, "highest_NQR_line_MHz": 0.146}, "H4": {"Vzz_1e21_V_per_m2": 2.71, "asymmetry": 0.04, "isotope": "2H", "quadrupole_coupling_size_MHz": 0.187, "highest_NQR_line_MHz": 0.142}, "H5": {"Vzz_1e21_V_per_m2": 2.82, "asymmetry": 0.02, "isotope": "2H", "quadrupole_coupling_size_MHz": 0.195, "highest_NQR_line_MHz": 0.147}, "H6": {"Vzz_1e21_V_per_m2": 2.72, "asymmetry": 0.03, "isotope": "2H", "quadrupole_coupling_size_MHz": 0.188, "highest_NQR_line_MHz": 0.142}, "H7": {"Vzz_1e21_V_per_m2": 2.74, "asymmetry": 0.03, "isotope": "2H", "quadrupole_coupling_size_MHz": 0.189, "highest_NQR_line_MHz": 0.143}, "H8": {"Vzz_1e21_V_per_m2": 2.81, "asymmetry": 0.04, "isotope": "2H", "quadrupole_coupling_size_MHz": 0.194, "highest_NQR_line_MHz": 0.147}, "H9": {"Vzz_1e21_V_per_m2": 2.71, "asymmetry": 0.04, "isotope": "2H", "quadrupole_coupling_size_MHz": 0.187, "highest_NQR_line_MHz": 0.142}, "H10": {"Vzz_1e21_V_per_m2": 2.84, "asymmetry": 0.06, "isotope": "2H", "quadrupole_coupling_size_MHz": 0.196, "highest_NQR_line_MHz": 0.15}, "H11": {"Vzz_1e21_V_per_m2": 2.87, "asymmetry": 0.05, "isotope": "2H", "quadrupole_coupling_size_MHz": 0.198, "highest_NQR_line_MHz": 0.151}, "H12": {"Vzz_1e21_V_per_m2": 2.88, "asymmetry": 0.06, "isotope": "2H", "quadrupole_coupling_size_MHz": 0.199, "highest_NQR_line_MHz": 0.153}, "H13": {"Vzz_1e21_V_per_m2": 2.85, "asymmetry": 0.05, "isotope": "2H", "quadrupole_coupling_size_MHz": 0.197, "highest_NQR_line_MHz": 0.15}, "H14": {"Vzz_1e21_V_per_m2": 2.85, "asymmetry": 0.04, "isotope": "2H", "quadrupole_coupling_size_MHz": 0.197, "highest_NQR_line_MHz": 0.149}, "Te": {"Vzz_1e21_V_per_m2": -65.5, "asymmetry": 0.65}, "Cl1": {"Vzz_1e21_V_per_m2": 15.9, "asymmetry": 0.31, "Vzz_axis": "towards a neighbouring Te", "isotope": "35Cl", "quadrupole_coupling_size_MHz": 31.3, "highest_NQR_line_MHz": 15.9}, "Cl2": {"Vzz_1e21_V_per_m2": 19.5, "asymmetry": 0.05, "Vzz_axis": "towards a neighbouring Te", "isotope": "35Cl", "quadrupole_coupling_size_MHz": 38.6, "highest_NQR_line_MHz": 19.3}}}, "ground_state": {"method": "r²SCAN+rVV10", "program": "dft", "energy_above_hull_meV_per_atom": 174, "magnetic_order": "none"}, "notes_on_the_results": {"notes": ["By Löwdin's projections, Cl1's p orbital along the axis of Vzz holds 1.64 electrons, and the two across it 1.93 each on average; Cl2's p orbital along the axis of Vzz holds 1.59 electrons, and the two across it 1.95 each on average. These counts move charge from anions to cations, so they compare only between sites with like neighbours, and to about 0.03 electron. In our tests such counts followed large changes of a gradient, but not always those of about 10%.", "Where the asymmetry is near 1, Vzz's sign and axis say little.", "The remaining notes are on the crystal's structure and ground state.", "Its volume ends 6% smaller than in the measured structure from which it began. The calculation leaves out thermal and zero-point expansion."]}, "run_times": {"this_property": ["r²SCAN+rVV10 single point with electric field gradients (58 atoms, 80 k-points): 22 s on 16 vCPUs (AMD EPYC).", "r²SCAN+rVV10 single point (58 atoms, 80 k-points): 68 s on 16 vCPUs (Intel Xeon).", "Together these used 24 vCPU-minutes."]}}